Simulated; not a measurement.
{"formula": "Mn2CoB2", "space_group": "Cmmm", "property": "magnetocrystalline anisotropy and orbital moments", "method": {"name": "r²SCAN with spin–orbit coupling, in the projected form, by second variation, summed by tetrahedra", "program": "dft", "known_error": "On 20 ferromagnetic metals in our tests, given their measured structures and orders, it had the measured easy direction for 16 and the anisotropy constant within a factor of two for 10, but another order can reverse its sign. r²SCAN has no unique form for spins that can tilt. On 60 random magnets with small cells, in the DFT code but with smearing, older PAW data and coarser k-meshes, the spin–orbit part in its multicollinear form, which we trust less, differed from the projected form's by a median of 21%, and had the other sign for 6. In the projected form, second variation came within 10% of self-consistent runs for 56 of the 58 of those that had both."}, "notes": ["The anisotropy field is 2K/M, the magnetic hardness is √(K/μ₀M²), and the bound on the energy product is for a coercivity as large as that field.", "The anisotropy is for 0 K, and includes the dipolar energy. We haven't tested the orbital moments against measurements.", "The remaining notes are on the crystal's structure and ground state.", "r²SCAN puts the magnetic metals Cr, Fe and Co too low in energy beside many of their compounds, so one that has been made can seem unstable, most of all where that element is among its competing phases.", "r²SCAN can give a metal moments that are too large, or that the real one lacks, and can choose the wrong order."], "structure": {"cell": {"a": 2.936, "b": 10.556, "c": 2.962}, "sites": [["Mn", "4i", 0, 0.1372, 0], ["Co", "2c", 0.5, 0, 0.5], ["B", "4j", 0, 0.2957, 0.5]], "relaxed_in": "r²SCAN", "starting_structure": "a calculated one from the Open Quantum Materials Database"}, "values": {"anisotropy_constant_MJ_per_m3": 1.13, "anisotropy_energy_meV_per_magnetic_atom": 0.11, "easy_axis": "a", "hard_axis": "b", "direction_is_clear_of_the_k_point_error": true, "anisotropy_field_T": 1.6, "magnetic_hardness_parameter": 0.68, "bound_on_the_energy_product_kJ_per_m3": 617, "spin_magnetisation_T": 1.76, "orbital_moments_μB": {"spins along a": {"Mn": 0.011, "Co": 0.061, "B": -0.002}, "spins along c": {"Mn": 0.016, "Co": 0.057, "B": -0.002}}}, "ground_state": {"method": "r²SCAN", "program": "dft", "energy_above_hull_meV_per_atom": 39, "magnetic_order": "ferromagnetic"}, "notes_on_the_results": {"notes": ["Spin–orbit coupling is added to the collinear state by second variation. In r²SCAN the spin moments within atomic spheres are Mn 2.72, Co 1.74, B −0.11 μB. The magnetic atoms are taken to be those of Mn and Co.", "The easiest direction is a. Spins along c cost 0.108 meV per magnetic atom more, and along b, the hardest, 0.117. The barrier between the first two is K = 1.13 MJ/m³, to within about 0.02 from the k-points and how they are summed.", "In meV per magnetic atom, the energy along c less that along a is made of +0.103 from spin–orbit coupling in second variation with smearing, −0.001 from removing the smearing and +0.006 from the dipolar fields between the atoms (without a sample's shape). Half the change in each element's spin–orbit energy is Mn +0.052, Co +0.049, B +0.000. That splits what two elements cause together equally between them, and would add up to the first part if second order were exact.", "Orbital moments are means over a site's atoms, projected on orthogonalised (Löwdin) atomic orbitals, in second variation, and positive where parallel to the atom's spin.", "The dipolar part is summed over the spin density of the run without spin–orbit coupling. It leaves out each atom's field on itself, taking an atom to be all the points that lie nearest to it.", "In its projected form, r²SCAN sees the spin density only along the direction that is being tested, so a tilt of the spins away from that direction has no exchange field.", "The finest k-mesh has 6,400 points. The directions' energies are summed on it by tetrahedra, which have no smearing but converge more slowly with the k-mesh. The density, the spin and orbital moments and the elements' shares have a Gaussian smearing of 0.1 eV. The PAW data and the cutoff, of 561 eV, are the defaults of the DFT code."]}, "run_times": {"this_property": ["r²SCAN single point (5 atoms, 800 k-points, spin-polarised): 18 s on 4 vCPUs (Intel Xeon).", "NumPy and SciPy, dipolar sum over the spin density: 2 s on 4 vCPUs (Intel Xeon).", "r²SCAN single point with force-theorem magnetic anisotropy, continued from the converged state (5 atoms, 800 k-points, 6,400-point k-mesh for the non-self-consistent bands, spin-polarised): 2.3 min on 4 vCPUs (Intel Xeon).", "Together these used 11 vCPU-minutes."]}}